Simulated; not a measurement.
{"formula": "BeCdGe2As4", "space_group": "I-4", "property": "infrared spectrum", "method": {"name": "r²SCAN, from the harmonic vibrations at Γ and the Born charges", "program": "dft", "known_error": "In our tests of r²SCAN on 200 measured infrared and Raman lines of 41 crystals, half of the frequencies were within 1.6% and nine in ten within 7%, soft ones worst, but no intensity was compared with a measurement."}, "notes": ["By symmetry, the optical modes are 3A, seen in Raman spectra alone; and 6B + 6E, seen in both Raman and infrared spectra.", "Only a few kinds of bond are examined in naming a mode's motion, so it may also stretch others.", "The lines are at their harmonic, transverse frequencies. Stability away from Γ wasn't calculated. Intensities are areas, averaged over directions and for a mole of the formula as it's written. A relative one has the largest as 100, and is null where symmetry forbids the line. Brackets give the direction of the field that is absorbed. Only the main shares of the kinetic energy are given."], "values": {"infrared_active_lines": 12, "strongest_line_cm-1": 440, "its_intensity_km_per_mol": 716, "total_intensity_km_per_mol": 1531, "highest_polar_longitudinal_frequency_cm-1": 473, "lines": [{"frequency_cm-1": 71, "symmetry": "E (⊥ c)", "relative_intensity": 1, "raman_active": true, "kinetic_energy": "As 44%, Cd 38%, Ge 16%"}, {"frequency_cm-1": 85, "symmetry": "B (∥ c)", "relative_intensity": 0, "raman_active": true, "kinetic_energy": "Cd 52%, As 28%, Ge 21%"}, {"frequency_cm-1": 116, "symmetry": "E (⊥ c)", "relative_intensity": 1, "raman_active": true, "kinetic_energy": "As 52%, Ge 39%"}, {"frequency_cm-1": 133, "symmetry": "B (∥ c)", "relative_intensity": 2, "raman_active": true, "kinetic_energy": "As 56%, Ge 38%"}, {"frequency_cm-1": 181, "symmetry": "A", "relative_intensity": null, "raman_active": true, "kinetic_energy": "As 100%"}, {"frequency_cm-1": 199, "symmetry": "E (⊥ c)", "relative_intensity": 10, "raman_active": true, "kinetic_energy": "As 57%, Cd 33%"}, {"frequency_cm-1": 201, "symmetry": "A", "relative_intensity": null, "raman_active": true, "kinetic_energy": "As 100%"}, {"frequency_cm-1": 213, "symmetry": "A", "relative_intensity": null, "raman_active": true, "kinetic_energy": "As 100%"}, {"frequency_cm-1": 220, "symmetry": "B (∥ c)", "relative_intensity": 16, "raman_active": true, "kinetic_energy": "As 55%, Cd 28%, Ge 17%"}, {"frequency_cm-1": 240, "symmetry": "B (∥ c)", "relative_intensity": 7, "raman_active": true, "kinetic_energy": "As 53%, Ge 47%", "motion": "stretches Ge–As"}, {"frequency_cm-1": 247, "symmetry": "E (⊥ c)", "relative_intensity": 12, "raman_active": true, "kinetic_energy": "Ge 56%, As 43%", "motion": "stretches Ge–As"}, {"frequency_cm-1": 265, "symmetry": "E (⊥ c)", "relative_intensity": 35, "raman_active": true, "kinetic_energy": "Ge 54%, As 44%", "motion": "stretches Ge–As"}, {"frequency_cm-1": 275, "symmetry": "B (∥ c)", "relative_intensity": 8, "raman_active": true, "kinetic_energy": "Ge 51%, As 48%", "motion": "stretches Ge–As"}, {"frequency_cm-1": 440, "symmetry": "E (⊥ c)", "relative_intensity": 100, "raman_active": true, "kinetic_energy": "Be 93%", "motion": "stretches Be–As"}, {"frequency_cm-1": 470, "symmetry": "B (∥ c)", "relative_intensity": 22, "raman_active": true, "kinetic_energy": "Be 91%", "motion": "stretches Be–As"}]}, "structure": {"cell": {"a": 5.66, "c": 11.203}, "sites": [["Be", "2a", 0, 0, 0], ["Cd", "2c", 0, 0.5, 0.25], ["Ge", "2b", 0, 0, 0.5], ["Ge", "2d", 0, 0.5, 0.75], ["As", "8g", 0.2254, 0.2497, 0.8849]], "relaxed_in": "r²SCAN", "starting_structure": "a calculated one from the Open Quantum Materials Database"}, "ground_state": {"method": "r²SCAN", "program": "dft", "energy_above_hull_meV_per_atom": 39, "magnetic_order": "none"}, "notes_on_the_results": {"notes": ["The Born charges, as means over directions and each element's atoms, are 1.35 for Be, 1.83 for Cd, 1.94 for Ge and −1.76 for As. A line's dipole needn't follow from the mean Born charges, since their principal values run from 0.95 to 1.55 for Be and from −2.20 to −1.43 for As.", "The remaining notes are on the crystal's structure and ground state.", "At its size, the gap in r²SCAN is typically 20 to 40% too narrow, by our tests, and can be under half the real one."]}, "run_times": {"this_property": ["r²SCAN DFPT Γ-point phonons, permittivity and Born charges with their ground state (8 atoms, 200 k-points, further k-points of its own for the field's response): 4.0 min on 4 vCPUs (AMD EPYC 9R45)."]}}